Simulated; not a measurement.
{"formula": "MgP2O6", "space_group": "C2/c", "property": "quasiparticle band gap", "method": {"name": "G₀W₀ from r²SCAN, without phonons or spin–orbit coupling", "program": "dft", "known_error": "In our tests on 11 crystals to which it gave over 7 eV, G₀W₀ from r²SCAN missed the measured band gap by 0.45 eV on average and by up to 0.9, and was too wide in all five oxides and too narrow in three of four fluorides."}, "notes": ["Excitons absorb light below this gap: by some tens of meV in a covalent semiconductor, by up to several tenths of an eV in an oxide, and by 1 to 4 eV where molecular ions or separate groups, such as NO₂⁻ or VO₄³⁻, hold them.", "The DFT code gives the quasiparticle levels, and our own scripts extrapolate them in plane waves and k-points and interpolate them onto a denser mesh of k-points.", "Coordinates of k are in the reciprocal axes of the conventional cell."], "values": {"band_gap_eV": 9.67, "gap_type": "indirect", "valence_top_at": "near k = (0, 0.8, 0)", "conduction_bottom_at": "Γ", "least_direct_gap_eV": 9.83, "least_direct_gap_at": "Γ", "numerical_error_eV": 0.09, "quasiparticle_weight_at_valence_top": 0.82, "quasiparticle_weight_at_conduction_bottom": 0.87, "gap_between_the_same_states_in_r²SCAN_eV": 6.55, "gap_between_the_same_states_with_bare_exchange_eV": 16.7}, "structure": {"cell": {"a": 11.749, "b": 8.261, "c": 9.982, "beta": 119.04}, "sites": [["Mg", "4c", 0.25, 0.25, 0], ["Mg", "4e", 0, 0.5526, 0.25], ["P", "8f", 0.0088, 0.2383, 0.4768], ["P", "8f", 0.1972, 0.0096, 0.6967], ["O", "8f", 0.0289, 0.3809, 0.4033], ["O", "8f", 0.0493, 0.2588, 0.9185], ["O", "8f", 0.0759, 0.1072, 0.1517], ["O", "8f", 0.1444, 0.146, 0.5665], ["O", "8f", 0.2016, 0.4191, 0.8246], ["O", "8f", 0.2333, 0.0795, 0.8474]], "relaxed_in": "r²SCAN", "starting_structure": "a calculated one from the Materials Project"}, "ground_state": {"method": "r²SCAN", "program": "dft", "energy_above_hull_meV_per_atom": 0, "band_gap_eV": 6.55, "magnetic_order": "none"}, "notes_on_the_results": {"notes": ["On 15 k-points, with the screening and the empty bands cut off at 100 eV, G₀W₀'s gap is an unconverged 9.12 eV. Extrapolating the mesh, from 8 and 15 points, changes that by −0.01 eV. Extrapolating the basis, by runs with harder PAW files and cutoffs of up to 260 eV on a coarser mesh, and by a remainder that is fitted to higher cutoffs in small cells, changes it by +0.56 eV. The numerical error is about ±0.09 eV, mostly from the basis.", "Leaving out phonons usually makes so wide a gap wider than the real one, but G₀W₀ itself can fall short here, and the two errors then partly cancel: against measured gaps with the phonons' narrowing removed, G₀W₀ from r²SCAN was 0.3 eV too narrow in MgO and 0.9 in LiF."]}, "run_times": {"this_property": ["G₀W₀@r²SCAN quasiparticle energies with their ground state, 3 runs (36 atoms): from 29 s (15 k-points, 1,074 bands, 100 eV screening cutoff) to 35 s (2 k-points, 2,150 bands, 165 eV screening cutoff) on 16 vCPUs (AMD EPYC), summing to 95 s.", "G₀W₀@r²SCAN quasiparticle energies with their ground state, 2 runs (36 atoms, 2 k-points): 27 s (1,074 bands, 100 eV screening cutoff) and 47 s (1,147 bands, 105 eV screening cutoff) on 4 vCPUs (AMD EPYC).", "G₀W₀@r²SCAN quasiparticle energies with their ground state (36 atoms, 2 k-points, 4,144 bands, 260 eV screening cutoff): 2.1 min on 60 vCPUs (Intel Xeon).", "r²SCAN single point with band energies (36 atoms, 30 k-points, bands at 4 k-points): 9 s on 16 vCPUs (AMD EPYC).", "Together these used 2.6 vCPU-hours."]}}